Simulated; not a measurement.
{"formula": "Na3N", "space_group": "P6/mmm", "property": "plasma frequency and Fermi velocity", "method": {"name": "r²SCAN", "program": "The DFT code and BoltzTraP2 26.3.1", "known_error": "In our tests on 28 metals, its plasma frequencies missed the measured ones by 13% in the median and were mostly too high, most of all in the magnets Fe and FeSn, at 1.7 and 2.6 times the measured."}, "notes": ["BoltzTraP2 interpolated the bands from 1365 irreducible k-points. The sums over the Fermi surface are at 300 K, without spin–orbit coupling. The plasma frequency is Drude's, unscreened. All electrons are taken to have one mean free path λ, which isn't calculated. Correlations that make electrons heavier are left out.", "The remaining notes are on the crystal's structure and ground state.", "A real form can lie above another if it is made at high pressure or temperature. DFT can also misrank two forms, as r²SCAN puts rutile above anatase, and hcp Co above bcc."], "caution": "Some of these results are doubtful; see the notes after them.", "structure": {"cell": {"a": 4.407, "c": 4.726}, "sites": [["Na", "1a", 0, 0, 0], ["Na", "2d", "1/3", "2/3", 0.5], ["N", "1b", 0, 0, 0.5]], "relaxed_in": "r²SCAN", "starting_structure": "a calculated one from the Materials Project"}, "values": {"plasma_frequency_eV": 0.47, "rms_fermi_velocity_1e5_m_per_s": 2.11, "resistivity_times_mean_free_path_1e-16_ohm_m2": 715}, "ground_state": {"method": "r²SCAN", "program": "dft", "energy_above_hull_meV_per_atom": 262, "magnetic_order": "none"}, "notes_on_the_results": {"notes": ["On their own k-mesh, these sums have 0.038 states per eV and atom at the Fermi level.", "The resistivity times λ is 768 × 10⁻¹⁶ Ω m² in the ab plane and 628 along c, with a harmonic mean of 715.", "In this method it has few carriers, whose number rests on a slight overlap of the bands, so these figures are only rough.", "The remaining notes are on the crystal's structure and ground state.", "Another structure of this formula, a measured one (COD 4308277) in space group Pm-3m, lies 14 meV per atom below the crystal.", "The ground state's bands, in r²SCAN, touch or overlap only slightly, and that functional can close a real gap."]}, "run_times": {"this_property": ["r²SCAN single point with band energies, 6 runs (4 atoms, 9×9×9 k-mesh): from 8 s to 16 s (both of those: bands at 320 k-points) on 4 vCPUs (Intel Xeon), summing to 66 s.", "r²SCAN single point with band energies (4 atoms, 9×9×9 k-mesh, bands at 1,365 k-points): 8 s on 16 vCPUs (Intel Xeon).", "BoltzTraP2, band interpolation and Boltzmann transport, 4 runs (4 atoms, 3 bands): from 3 s (96 irreducible k-points) to 15 s (1,365 irreducible k-points) on 4 vCPUs (AMD EPYC), summing to 25 s.", "Together these used 8.2 vCPU-minutes."]}}